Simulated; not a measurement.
{"formula": "Mn15Co4Ga", "space_group": "P4/mmm", "property": "orbital make-up of the electronic states", "method": {"name": "r²SCAN, with Löwdin's projections of the states", "program": "our DFT code", "known_error": "In our tests on 61 crystals, our DFT code and VASP agreed within 0.05 eV on a centre and 1 point on a share nine times in ten, but another choice of orbitals often changes a share by 10 to 60% of itself, and typically moves a centre by 0.1 eV, or by 0.3 for an early metal's d and 0.7 for a metal's p."}, "notes": ["Our DFT code projects the states on free atoms' orbitals, made orthogonal by Löwdin's method, and our own script averages over energy, so counts and shares are approximate.", "A shell's centre is the mean energy of the middle 80% of its filled states, over all its element's atoms, and its marks are the means around their 10% and 90% points. Its count includes its share of the bonds, so a formally empty shell has one too.", "Energies are from the Fermi level, and states are counted down to −12 eV, or −17 for Ga 4s and Ga 4p. A shell may have gaps between its marks, so its centre is a mean and needn't be a level. Weight in a distant band can pull a mark far out, and the centre too.", "Densities of states are of both spins, and are converged to about 5%, except beside narrow peaks and in dips. Those at the Fermi level are averaged over about 0.1 eV, so beside a steep edge they take in its tail.", "The rest of the states lies in shells that aren't named, such as most elements' outer s, or in no orbital, as between the atoms. Most metals' empty p shells aren't projected on, so their neighbours' counts and shares take in part of that weight.", "The remaining notes are on the crystal's structure and ground state.", "r²SCAN puts the magnetic metals Cr, Fe and Co too low in energy beside many of their compounds, so one that has been made can seem unstable, most of all where that element is among its competing phases.", "r²SCAN can give a metal moments that are too large, or that the real one lacks, and can choose the wrong order.", "r²SCAN's large moments on Mn made several metals' volumes over 5% too large in our tests."], "caution": "The crystal's structure or ground state is in some doubt; see the notes after the results.", "values": {"filled_shells": {"Mn 3d": {"electrons_per_atom": 5.6, "centre_eV": -3.39, "lower_mark_eV": -4.8, "upper_mark_eV": -1.4}, "Co 3d": {"electrons_per_atom": 7.8, "centre_eV": -2.37, "lower_mark_eV": -4.3, "upper_mark_eV": -1.3}, "Ga 4s": {"electrons_per_atom": 1.3, "centre_eV": -7.58, "lower_mark_eV": -9.4, "upper_mark_eV": -3.1}, "Ga 4p": {"electrons_per_atom": 3.1, "centre_eV": -3.6, "lower_mark_eV": -6.3, "upper_mark_eV": -1.0}}, "states_at_the_fermi_level_per_eV_per_atom": 0.76, "mean_states_per_eV_per_atom_in_ranges_from_the_fermi_level": {"−1.5 to 0 eV": 0.64, "−0.3 to 0 eV": 0.57, "0 to 0.3 eV": 1.02, "0 to 1.5 eV": 1.16}, "shares_at_the_fermi_level_percent": {"Mn 3d": 67, "Co 3d": 9, "Ga 4p": 2, "Ga 4s": 1, "the rest": 22}, "states_at_the_fermi_level_per_eV_per_atom_of_its_element": {"Mn 3d": 0.67, "Co 3d": 0.34, "Ga 4s": 0.091, "Ga 4p": 0.33}}, "structure": {"cell": {"a": 4.122, "c": 15.614}, "sites": [["Mn", "1a", 0, 0, 0], ["Mn", "2e", 0, 0.5, 0.5], ["Mn", "2g", 0, 0, 0.2045], ["Mn", "2g", 0, 0, 0.4012], ["Mn", "4i", 0, 0.5, 0.1057], ["Mn", "4i", 0, 0.5, 0.3026], ["Co", "2h", 0.5, 0.5, 0.2029], ["Co", "2h", 0.5, 0.5, 0.4013], ["Ga", "1c", 0.5, 0.5, 0]], "relaxed_in": "r²SCAN", "starting_structure": "a calculated one from the Alexandria database"}, "ground_state": {"method": "r²SCAN", "program": "our DFT code", "energy_above_hull_meV_per_atom": 82, "magnetic_order": "ferrimagnetic"}, "notes_on_the_results": {"notes": ["Within 1.5 eV of the Fermi level the density of states, per eV and atom and averaged over about 0.1 eV, is highest (1.49) at the lower end of that range. Within 1.5 eV of the Fermi level it is lowest (0.28) at −0.70 eV.", "The remaining notes are on the crystal's structure and ground state.", "The crystal's relaxation moved far from the starting structure."]}, "run_times": {"this_property": ["Our DFT code, r²SCAN single point with density of states (20 atoms, 243 k-points, 1,280-point k-mesh for the density of states, spin-polarised): 2.3 min on 16 vCPUs (AMD EPYC)."]}}